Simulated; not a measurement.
{"formula": "Fe2N", "space_group": "P-31m", "property": "surface energy and work function", "of": {"face": "(1 0 -1 0)", "termination": "half a plane of Fe2N, with Fe2N at 1.42 Å and Fe2N at 2.76 Å beneath it as cut"}, "method": {"name": "r²SCAN on a slab", "program": "dft", "known_error": "In our r²SCAN tests on four faces of Fe and Ni, work functions were 0.25 to 1.0 eV too low, and Fe's mean surface energy matched measurement; other magnets' are untested."}, "notes": ["The slab was started in the crystal's magnetic order, and no other was tried at the face.", "The surface stress is rough: in our test on one face of a metal, it went from 0.8 to 1.9 N/m with the mesh and the thickness.", "The moments are sizes, for each element's outermost atoms, however deep those lie. Each is within a sphere whose radius is about 0.4 of its atom's shortest bond, so a change in that bond at the face changes the value by that alone.", "The cut leaves half of one plane on each side, and a face that ends in a whole plane can have very different values.", "The cut breaks 55.4 Fe–Fe (2.57 to 2.88 Å) and 18.5 Fe–N (1.94 to 2.00 Å) bonds per nm², for the two new faces together.", "The slab is bare and stoichiometric. A learned potential (PET-OMat) chose its cut and starting positions, from which r²SCAN relaxed it. A reconstruction may have been missed, and no other thickness was tried.", "The remaining notes are on the crystal's structure and ground state.", "r²SCAN can give a metal moments that are too large, or that the real one lacks, and can choose the wrong order."], "caution": "The crystal's structure or ground state is in some doubt; see the notes after the results.", "structure": {"cell": {"a": 4.902, "c": 4.362}, "sites": [["Fe", "6k", 0.3426, 0, 0.2384], ["N", "1a", 0, 0, 0], ["N", "2d", "1/3", "2/3", 0.5]], "relaxed_in": "r²SCAN", "starting_structure": "a calculated one from the Materials Project", "slab": {"atoms": 54, "thickness_A": 12.5, "surface_cell": {"a": 4.97, "b": 8.72, "gamma": 90.0}}}, "values": {"surface_energy_J_per_m2": 1.5, "work_function_eV": 4.02, "tensile_surface_stress_averaged_over_directions_N_per_m": 1.0, "outer_atoms_move_out_from_slab_middle_A": {"Fe": -0.23, "N": -0.04}, "moment_within_spheres_of_topmost_atoms_μB": {"Fe": 2.53}, "their_moment_within_spheres_in_the_crystal_μB": {"Fe": 2.66}}, "ground_state": {"method": "r²SCAN", "program": "dft", "energy_above_hull_meV_per_atom": 108, "magnetic_order": "ferrimagnetic", "kind_of_order_is_decided_in_this_method": false}, "notes_on_the_results": {"notes": ["Another cut of this face gives 1.61 J/m².", "The remaining notes are on the crystal's structure and ground state.", "The magnetic order is undecided, since the lowest states are too close to rank with confidence.", "In its magnetic order, a distortion strains the crystal by up to 2.9% and shifts atoms by up to 0.07 Å, which is averaged out in the structure that is given."]}, "run_times": {"this_property": ["The learned potential PET-OMat, first guess at the structure, which DFT may not use (9 atoms): 9 s on 4 vCPUs (AMD EPYC).", "The learned potential PET-OMat, screening and relaxations of candidate slabs, 3 runs (at most 96 atoms): from 67 s (1 face) to 4.6 min (12 faces) on 16 vCPUs (AMD EPYC), summing to 6.9 min.", "r²SCAN relaxation in a fixed cell, 5 runs (spin-polarised, cell with vacuum): from 3.0 min (27 atoms, 72 k-points, 7 steps) to 6.0 min (90 atoms, 20 k-points, 7 steps) on 16 vCPUs (AMD EPYC), summing to 23 min.", "r²SCAN single point, 10 runs (spin-polarised): from 40 s (9 atoms, 2,511 k-points) to 5.5 min (90 atoms, 42 k-points, cell with vacuum) on 16 vCPUs (AMD EPYC), summing to 24 min.", "Together these used 14 vCPU-hours.", "These runs were for 5 cuts of its faces together."]}}